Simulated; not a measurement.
{"molecule": "CrO2Br", "what": "The cross section and rate for the ionisation of bromodioxochromium by electrons, with its polarisability, in the gas", "formula": "BrCrO2", "about": "Each species is calculated as one molecule in vacuum, in its lowest form found. Molecules are chosen to fill series, and some have never been made.", "series": ["The ions of MO2Br, in the gas", "The ions of CrO2X, in the gas", "The ions of CrOₙBr, in the gas", "The ions of CrO2Brₙ, in the gas"], "method": {"structure": "The lowest form found of the neutral, a doublet, from starts that the learned potential OrbMol-v2 proposed. It was relaxed in ωB97X-D3(BJ), in PySCF.", "cross_section": "The binary-encounter-Bethe (BEB) model of Kim and Rudd (Phys. Rev. A 50, 3954), a formula with no fitted constant, on the binding and kinetic energies of Hartree–Fock orbitals from PySCF 2.15.1. Those are in def2-TZVP. The level with the largest share (39%) of the orbital that ωB97X-D3(BJ)'s ion lacks is moved to ωB97M-V's vertical ionisation energy, as is any that lies above that, and the others keep Hartree–Fock's energies, which are often too deep. The rates depend strongly on those levels, so they're rougher than the peak. It's the total over all the ions that a collision gives, but leaves out excitation followed by autoionisation. Orbitals of like energies are listed together. Atoms beyond Ne have that basis uncontracted, and SBKJC core potentials, after Huo and Kim (Chem. Phys. Lett. 319, 576). Ionisation from those cores is left out.", "on_G₀W₀'s_levels": "The same sum, on ωB97X-D3(BJ)'s orbitals in that basis, with their binding energies from PySCF's G₀W₀ (density-fitted, by analytic continuation), and with no level moved. Each estimates a band of the photoelectron spectrum, without spin–orbit coupling, though beyond about 20 eV a real band often breaks up into satellites. Levels that DFT puts deeper than 40 eV only keep DFT's energies, and are marked so. A level's make-up is Löwdin's, in the free atoms' orbitals. Each spin has levels of its own, which only roughly stand for the ion's multiplets.", "dipole_and_polarisability": "ωB97M-V without its VV10 term, in PySCF, with all electrons in x2c-TZVPPall and diffuse functions. The polarisability is the electronic part alone, from the dipole in small static fields."}, "checks_against_measurements": ["On 1 measured peak cross section of a transition metal's compound, BEB on Hartree–Fock's levels is off by 0.30 Å² (2.0%), but that is too few to judge. BEB on G₀W₀'s levels is off by 9.7%.", "The rates, and the cross sections away from the peak, aren't checked.", "On 23 measured first photoelectron bands of transition metals' compounds (mostly closed shells), G₀W₀ is off by a mean of 0.25 eV (2.6%) and at most 0.7 eV, which passes the limit of 5% that was set beforehand. Their deeper levels aren't checked.", "On 16 measured polarisabilities (of hydrides, halides, three metallocenes and OsO4), ωB97M-V is off by a mean of 0.31 Å³ (3.6%), which passes the limit of 6% that was set beforehand, as do its trends. It had no case like this one, so this counts as unchecked."], "doubts": ["Some of these results are doubtful; see the notes after them."], "vertical_ionisation_energy_eV": {"ωB97M-V": 10.95, "PBE0-D3(BJ)": 10.82, "r²SCAN-D4": 10.37, "B2GP-PLYP-D3(BJ)": 13.56, "CCSD(T)": 10.98}, "Hartree–Fock_orbitals_[binding_eV,kinetic_eV,electrons]": [[12.2, 22.0, 2], [12.4, 19.7, 2], [13.6, 33.3, 1], [13.7, 43.6, 1], [14.2, 50.0, 1], [14.2, 66.2, 2], [14.4, 63.2, 1], [15.4, 63.7, 1], [15.7, 63.4, 1], [15.8, 80.9, 1], [16.4, 70.9, 1], [17.5, 84.7, 1], [17.8, 75.2, 2], [17.9, 90.6, 1], [20.7, 147.2, 1, "moved to the ionisation energy"], [28.7, 15.2, 2], [35.2, 86.8, 3], [35.9, 83.9, 1], [66.3, 85.0, 2], [68.9, 84.1, 3], [69.8, 85.8, 1], [102.5, 46.4, 1], [104.6, 46.7, 1], [561.6, 794.7, 4]], "BEB_cross_section_Å²": {"12 eV": 0.0181, "15 eV": 0.741, "20 eV": 2.66, "30 eV": 5.46, "50 eV": 7.95, "70 eV": 8.67, "100 eV": 8.73, "200 eV": 7.37, "500 eV": 4.59, "1000 eV": 2.85}, "its_peak": {"eV": 86, "Å²": 8.78}, "BEB_rate_coefficient_for_Maxwellian_electrons_m³_per_s": {"kT = 2 eV": {"value": 9.9e-17, "with_the_methods'_highest_and_lowest_ionisation_energies": [5.6e-17, 1e-16]}, "kT = 3 eV": {"value": 1.1e-15, "with_the_methods'_highest_and_lowest_ionisation_energies": [7.6e-16, 1.1e-15]}, "kT = 5 eV": {"value": 8.9e-15, "with_the_methods'_highest_and_lowest_ionisation_energies": [7.1e-15, 9e-15]}, "kT = 10 eV": {"value": 5.3e-14, "with_the_methods'_highest_and_lowest_ionisation_energies": [4.6e-14, 5.4e-14]}}, "on_G₀W₀'s_levels": {"G₀W₀_levels_[binding_eV,kinetic_eV,electrons,make-up]": [[11.2, 75.2, 1, "32% O 2p, 31% Br 4p"], [11.4, 27.9, 2, "82% Br 4p"], [11.7, 42.3, 1, "60% Br 4p, 24% O 2p"], [11.8, 21.9, 1, "89% Br 4p"], [12.5, 61.3, 2, "86% O 2p"], [12.7, 35.9, 2, "66% Br 4p, 29% O 2p"], [13.8, 73.1, 2, "68% O 2p, 26% Cr 3d"], [13.9, 64.5, 1, "62% O 2p"], [14.4, 108.2, 1, "52% Cr 3d, 30% O 2p"], [14.5, 77.2, 1, "64% O 2p, 35% Cr 3d"], [14.6, 86.2, 1, "51% O 2p, 47% Cr 3d"], [15.1, 91.3, 2, "55% O 2p, 34% Cr 3d"], [15.4, 81.4, 2, "57% O 2p, 36% Cr 3d"], [24.6, 15.2, 2, "92% Br 4s"], [29.1, 90.5, 2, "86% O 2s"], [29.7, 85.3, 2, "82% O 2s"], [56.5, 83.8, 2, "99% Cr 3p", "DFT's"], [58.2, 83.2, 4, "97% Cr 3p", "DFT's"], [87.6, 45.8, 2, "97% Cr 3s", "DFT's"], [524.9, 793.9, 4, "100% O 1s", "DFT's"]], "BEB_cross_section_Å²": {"12 eV": 0.0973, "15 eV": 1.16, "20 eV": 3.41, "30 eV": 6.42, "50 eV": 9.12, "70 eV": 9.89, "100 eV": 9.92, "200 eV": 8.34, "500 eV": 5.17, "1000 eV": 3.21}, "its_peak": {"eV": 84, "Å²": 10.0}, "BEB_rate_coefficient_for_Maxwellian_electrons_m³_per_s": {"kT = 2 eV": 1.5e-16, "kT = 3 eV": 1.6e-15, "kT = 5 eV": 1.2e-14, "kT = 10 eV": 6.4e-14}, "agreement": "Its first level, at 11.20 eV, is 2% above ωB97M-V's vertical ionisation energy without its spin–orbit shift. Its peak is 14% above that on Hartree–Fock's levels, and its rate at kT = 3 eV is 41% above theirs."}, "in_ωB97M-V": {"dipole_moment_D": 1.13, "mean_polarisability_Å³": 8.85}, "atoms_in_ωB97X-D3(BJ)_Å": "Cr 0.000 0.000 0.000; O -0.354 0.795 -1.283; O -1.099 -0.052 1.091; Br 2.138 -0.587 0.464", "notes_on_the_results": {"doubts": ["The double hybrid lies 2.62 eV outside the other functionals' range for the vertical ionisation energy. Either side may be wrong, as where one determinant describes a species badly.", "In the reference determinant of CCSD(T), CrO2Br is a mixture of spins (⟨S²⟩ is 1.23, against 0.75 for a pure doublet), which makes CCSD(T) and B2GP-PLYP-D3(BJ) less sure.", "In ωB97M-V, CrO2Br⁺ at the neutral's structure is a mixture of spins (⟨S²⟩ is 0.24, against 0.00 for a pure singlet), and no energy is corrected for that.", "In B2GP-PLYP-D3(BJ), CrO2Br⁺ at the neutral's structure slid away from the electronic state that it started in."]}, "run_times": ["ωB97X-D3(BJ) relaxations of a neutral species, with its vibrations, and its single points in four functionals and with spin–orbit coupling, and its ions at that structure, its Hartree–Fock orbitals and its dipole in small fields, in PySCF (4 atoms): 567 s on 4 vCPUs (AMD EPYC).", "ωB97X-D3(BJ) single points of a neutral and its cation, with the neutral's Hartree–Fock orbitals and G0W0 levels, in PySCF (4 atoms): 164 s on 4 vCPUs (AMD EPYC)."]}